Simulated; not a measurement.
{"formula": "NaAlGe", "space_group": "P4/nmm", "property": "sound speeds, the Debye temperature, and rough estimates of the thermal conductivity", "method": {"name": "Christoffel's equation for sound, starting from the crystal as relaxed in r²SCAN", "program": "dft", "run_in": "r²SCAN", "by_quantity": ["Debye temperature, longitudinal speed of sound, transverse speed of sound: r²SCAN, from the elastic constants"], "in_general": "The elastic constants, from strained cells in the ground state's own method, give the speeds and the Debye temperature. Cahill's model gives the conductivity of a glass, and Slack's formula a rough one for the crystal, with no scattering calculated and the anharmonicity guessed from Poisson's ratio. In our test on 51 measured crystals, with r²SCAN's elastic constants, Slack's was typically off by a factor of 2.6, either way. The ground state's own program gives the stresses. Our own scripts fit the elastic constants to them, and apply the published formulas."}, "values": {"longitudinal_sound_speed_of_a_polycrystal_in_km/s": 4.91, "shear_sound_speed_of_a_polycrystal_in_km/s": 2.88, "Debye_mean_of_the_sound_speeds_in_km/s": 3.17, "highest_sound_speed_in_any_direction_in_km/s": 5.63, "lowest_sound_speed_in_any_direction_in_km/s": 2.53, "acoustic_impedance_of_a_polycrystal_in_MRayl": 15.8, "Debye_temperature_from_the_elastic_constants_in_K": 342, "least_lattice_thermal_conductivity_at_300_K_by_Cahill's_model_in_W/(m_K)": 0.72, "lattice_thermal_conductivity_at_300_K_by_Slack's_formula_in_W/(m_K)": null}, "structure": {"origin_choice": 2, "cell": {"a": 4.144, "c": 7.357}, "sites": [["Na", "2c", 0.25, 0.25, 0.3614], ["Al", "2a", 0.75, 0.25, 0], ["Ge", "2c", 0.25, 0.25, 0.7863]], "relaxed_in": "r²SCAN", "starting_structure": "a measured one from the Crystallography Open Database"}, "notes_on_the_results": {"notes": ["Sound, from the elastic constants by the DFT code's r²SCAN: in a polycrystal 4.91 km/s lengthwise and 2.88 in shear, from a bulk modulus of 42.0 GPa, a shear modulus of 26.7 GPa and a density of 3.22 g/cm³. Its acoustic impedance is 15.8 MRayl.", "The three waves' speeds in km/s are 5.63, 2.68 and 2.53 along a; 4.57, 2.68 and 2.68 along c. Over all directions they range from 2.53 to 5.63.", "Debye temperature: 342 K, from a mean speed of 3.17 km/s, which is over the single crystal's directions and weights the slowest waves most.", "Cahill's model gives 0.72 W/(m K) at 300 K for the conductivity that its lattice would have as a glass, which is roughly the least that it could have.", "In r²SCAN it is a metal, whose electrons carry and scatter heat, so Slack's estimate is left out."]}, "run_times": {"this_calculation": ["r²SCAN relaxation in a fixed cell for the elastic constants, 4 runs (6 atoms, 2,304 k-points): from 43 s (4 steps) to 2.0 min (5 steps) on 16 vCPUs (AMD EPYC), summing to 4.7 min."]}}